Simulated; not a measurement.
{"formula": "Ag3Zn7", "space_group": "C2/m", "property": "electric field gradients and quadrupole couplings", "method": {"name": "r²SCAN", "program": "dft", "known_error": "In our tests on 74 crystals, 83 quadrupole couplings of various elements lay typically 10% from the measured ones, and within 25% four times in five, though small ones can be far off."}, "notes": ["The gradients are for atoms at rest. Vzz is the tensor's principal value of largest size. A coupling is the size of eQVzz/h, for the isotope's tabulated quadrupole moment Q (Stone, IAEA, INDC(NDS)-0833, 2021). A site's number counts its element's sites in the structure's order."], "caution": "Some of these results are doubtful; see the notes after them.", "structure": {"cell": {"a": 14.157, "b": 3.914, "c": 5.521, "beta": 102.55}, "sites": [["Ag", "2a", 0, 0, 0], ["Ag", "4i", 0.1963, 0, 0.604], ["Zn", "2c", 0, 0, 0.5], ["Zn", "4i", 0.2007, 0, 0.1], ["Zn", "4i", 0.3992, 0, 0.1976], ["Zn", "4i", 0.4008, 0, 0.6984]], "relaxed_in": "r²SCAN", "starting_structure": "a calculated one from the Alexandria database"}, "values": {"sites": {"Ag1": {"Vzz_1e21_V_per_m2": 0.42, "asymmetry": 0.46}, "Ag2": {"Vzz_1e21_V_per_m2": 0.71, "asymmetry": 0.57}, "Zn1": {"Vzz_1e21_V_per_m2": -1.17, "asymmetry": 0.1, "Vzz_axis": "along a", "isotope": "67Zn", "quadrupole_coupling_size_MHz": 3.44, "highest_NQR_line_MHz": 1.03}, "Zn2": {"Vzz_1e21_V_per_m2": -0.59, "asymmetry": 0.17, "Vzz_axis": "at 16° to its shortest bond (to Ag)", "isotope": "67Zn", "quadrupole_coupling_size_MHz": 1.73, "highest_NQR_line_MHz": 0.515}, "Zn3": {"Vzz_1e21_V_per_m2": 0.68, "asymmetry": 0.11, "Vzz_axis": "at 46° to its shortest bond (to Zn)", "isotope": "67Zn", "quadrupole_coupling_size_MHz": 2.0, "highest_NQR_line_MHz": 0.598}, "Zn4": {"Vzz_1e21_V_per_m2": 0.41, "asymmetry": 0.41, "Vzz_axis": "at 84° to its shortest bond (to Ag)", "isotope": "67Zn", "quadrupole_coupling_size_MHz": 1.2, "highest_NQR_line_MHz": 0.349}}}, "ground_state": {"method": "r²SCAN", "program": "dft", "energy_above_hull_meV_per_atom": 39, "magnetic_order": "none"}, "notes_on_the_results": {"notes": ["At Zn2, a coarser mesh of k-points changes the gradient by 9%.", "At Zn4, a coarser mesh of k-points changes the gradient by 8%.", "At Ag1 and Ag2, a coarser mesh of k-points may change the gradient by up to a quarter, or by 0.04 × 10²¹ V/m² where it is small."]}, "run_times": {"this_property": ["r²SCAN single point with electric field gradients, 2 runs (10 atoms): 21 s (1,440 k-points) and 44 s (3,000 k-points) on 16 vCPUs (AMD EPYC)."]}}